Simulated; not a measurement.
{"series": "Loss of an alkene from NiPr2 in MCl2(NiPr2), in the gas", "what_changes": "the central atom, M", "about": "These values are gathered from the members' own records, and the series may have further members that aren't given here. A pair of members is compared in the methods that have both. The methods disagree on it if two put it in opposite orders, each by more than any stated margin, and it's otherwise too close to tell if one is within that margin. Signs are counted likewise. A percentage is null where the mean size is within the margin. Agreement between methods doesn't show that they're right.", "quantities": [{"quantity": "the reaction's enthalpy at 298 K, in kJ/mol", "methods_and_checks": ["Single points, in Gaussian bases, on PBE0-D3(BJ) structures, with shared vibrational and spin–orbit terms. CCSD(T) is in a triple-zeta basis, with MP2's correction to quadruple zeta. A member may never have been made. The check that follows covers only the members that are marked as within it. On 16 measured enthalpies of reductive elimination (of H2, CH4, SiH4 or a halogen, mostly from groups 13 and 14), ωB97M-V is off by a mean of 11 kJ/mol (3.7%), and passes the marks that were set beforehand."], "members": [{"member": "BCl2(NiPr2)", "ωB97M-V": 56.3, "PBE0-D3(BJ)": 63.0, "r²SCAN-D4": 54.2, "ωB97M(2)": 59.3, "CCSD(T)": 56.9}, {"member": "AlCl2(NiPr2)", "ωB97M-V": 61.3, "PBE0-D3(BJ)": 69.9, "r²SCAN-D4": 60.0, "ωB97M(2)": 63.2, "CCSD(T)": 59.1}, {"member": "GaCl2(NiPr2)", "ωB97M-V": 67.9, "PBE0-D3(BJ)": 76.1, "r²SCAN-D4": 67.8, "ωB97M(2)": 70.9, "CCSD(T)": 67.5}, {"member": "InCl2(NiPr2)", "ωB97M-V": 71.2, "PBE0-D3(BJ)": 79.0, "r²SCAN-D4": 70.7, "ωB97M(2)": 74.4, "CCSD(T)": 70.6}], "agreement": {"margin": 4.0, "all methods": {"on_each_member's_sign": {"agree": 4, "disagree": 0}, "on_each_pair's_order": {"agree": 4, "disagree": 0, "too_close_to_tell": 2}}, "PBE0-D3(BJ) against ωB97M-V": {"on_each_member's_sign": {"agree": 4, "disagree": 0}, "on_each_pair's_order": {"agree": 5, "disagree": 0, "too_close_to_tell": 1}, "mean_difference": 7.82, "mean_absolute_difference_as_percent_of_the_mean_size": 12.2, "mean_absolute_difference_in_changes_between_members_as_percent_of_their_mean_size": 11.9}, "r²SCAN-D4 against ωB97M-V": {"on_each_member's_sign": {"agree": 4, "disagree": 0}, "on_each_pair's_order": {"agree": 5, "disagree": 0, "too_close_to_tell": 1}, "mean_difference": -1.0, "mean_absolute_difference_as_percent_of_the_mean_size": 1.6, "mean_absolute_difference_in_changes_between_members_as_percent_of_their_mean_size": 13.3}, "ωB97M(2) against ωB97M-V": {"on_each_member's_sign": {"agree": 4, "disagree": 0}, "on_each_pair's_order": {"agree": 4, "disagree": 0, "too_close_to_tell": 2}, "mean_difference": 2.78, "mean_absolute_difference_as_percent_of_the_mean_size": 4.3, "mean_absolute_difference_in_changes_between_members_as_percent_of_their_mean_size": 7.6}, "CCSD(T) against ωB97M-V": {"on_each_member's_sign": {"agree": 4, "disagree": 0}, "on_each_pair's_order": {"agree": 4, "disagree": 0, "too_close_to_tell": 2}, "mean_difference": -0.65, "mean_absolute_difference_as_percent_of_the_mean_size": 1.5, "mean_absolute_difference_in_changes_between_members_as_percent_of_their_mean_size": 16.8}}}, {"quantity": "the saddle point's enthalpy over the separate reactants at 298 K, in kJ/mol", "methods_and_checks": ["Single points, in Gaussian bases, on PBE0-D3(BJ) structures, with shared vibrational and spin–orbit terms. CCSD(T) is in a triple-zeta basis, with MP2's correction to quadruple zeta. A member may never have been made. The check that follows covers only the members that are marked as within it. A check on 9 measured activation energies (of β-hydride elimination from alkyls of B, Al and Ga, and of the decay of SiH4, Si2H6 and GeH4) missed its marks, as only 5 gave a saddle in PBE0. With ωB97M-V added for such saddles, 9 of the same cases give one, and ωB97M-V is off by a mean of 10 kJ/mol (6.3%), and most on Si2H6, whose saddle lies under its products. Its changes between like molecules are 83% off, and too few are clear for a verdict."], "members": [{"member": "BCl2(NiPr2)", "ωB97M-V": 311.4, "PBE0-D3(BJ)": 302.2, "r²SCAN-D4": 283.5, "ωB97M(2)": 316.8, "CCSD(T)": 319.3}, {"member": "AlCl2(NiPr2)", "ωB97M-V": 290.2, "PBE0-D3(BJ)": 280.3, "r²SCAN-D4": 277.2, "ωB97M(2)": 294.5, "CCSD(T)": 295.1}, {"member": "GaCl2(NiPr2)", "ωB97M-V": 294.5, "PBE0-D3(BJ)": 279.5, "r²SCAN-D4": 267.5, "ωB97M(2)": 296.5, "CCSD(T)": 295.2}, {"member": "InCl2(NiPr2)", "ωB97M-V": 274.5, "PBE0-D3(BJ)": 249.1, "r²SCAN-D4": 231.2, "ωB97M(2)": 271.7, "CCSD(T)": 264.2}], "agreement": {"margin": 4.0, "all methods": {"on_each_member's_sign": {"agree": 4, "disagree": 0}, "on_each_pair's_order": {"agree": 5, "disagree": 1}}, "PBE0-D3(BJ) against ωB97M-V": {"on_each_member's_sign": {"agree": 4, "disagree": 0}, "on_each_pair's_order": {"agree": 5, "disagree": 0, "too_close_to_tell": 1}, "mean_difference": -14.9, "mean_absolute_difference_as_percent_of_the_mean_size": 5.1, "mean_absolute_difference_in_changes_between_members_as_percent_of_their_mean_size": 46.7}, "r²SCAN-D4 against ωB97M-V": {"on_each_member's_sign": {"agree": 4, "disagree": 0}, "on_each_pair's_order": {"agree": 5, "disagree": 1}, "mean_difference": -27.8, "mean_absolute_difference_as_percent_of_the_mean_size": 9.5, "mean_absolute_difference_in_changes_between_members_as_percent_of_their_mean_size": 79.8}, "ωB97M(2) against ωB97M-V": {"on_each_member's_sign": {"agree": 4, "disagree": 0}, "on_each_pair's_order": {"agree": 5, "disagree": 0, "too_close_to_tell": 1}, "mean_difference": 2.23, "mean_absolute_difference_as_percent_of_the_mean_size": 1.2, "mean_absolute_difference_in_changes_between_members_as_percent_of_their_mean_size": 23.4}, "CCSD(T) against ωB97M-V": {"on_each_member's_sign": {"agree": 4, "disagree": 0}, "on_each_pair's_order": {"agree": 5, "disagree": 0, "too_close_to_tell": 1}, "mean_difference": 0.8, "mean_absolute_difference_as_percent_of_the_mean_size": 2.0, "mean_absolute_difference_in_changes_between_members_as_percent_of_their_mean_size": 51.1}}}]}